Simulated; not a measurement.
{"material": "amorphous Zr₅₄Hf₄₆ oxynitride with 42% N", "family": "amorphous high-κ oxides", "design": {"base": "Hf", "second": "Zr", "second_percent": 54, "third": null, "third_percent": 0, "fourth": null, "fourth_percent": 0, "nitrogen": 42}, "nominal_atomic_percent": {"Hf": 17.34, "N": 26.17, "O": 36.14, "Zr": 20.36}, "method": "One cell of this glass, which learned potentials quenched from the melt and DFT then relaxed. One cell's values scatter about the glass's. Springs kept the hot anions from pairing. So fast a quench leaves more disorder than a real glass has, and the composition may really crystallise or unmix. VASP then calculated the cells in r²SCAN+rVV10 at one k-point, without spin. A cell counts as relaxed if no force is over 0.15 eV/Å. A learned potential proposes how the ions follow a strain or a field, and directions in which it slides are pinned. That can leave one cell's modulus a fifth too high. The moduli are Voigt's averages, an upper bound. Neighbours are counted within 1.32 times the cation's usual distance to its three nearest anions, and their means are over the cations. The mean bond length averages each kind of bond's median. The formation energy is from the elements' crystals and molecules, whose runs had their own cutoff and k-meshes, with no correction. The electrons' responses are plain r²SCAN's. The spectrum is of independent electrons on a finer mesh, with the empty bands raised by HSE06's shift. Tauc's line is fitted where α is 30,000 to 200,000 per cm, and no gap is given where it ends well below the cells' lowest transitions. The index is at 633 nm, from ε∞ in a finite field, with that spectrum's dispersion.", "check_against_measurements": {"summary": "Against measurements on dense films and bulk glasses of oxides and oxynitrides, this method's mean error, and its root-mean-square error in a change, were: density 1% low and 5% (45 cases); Young's modulus 18% low and 21% (29 cases); index 1% high and 3% (34 cases); dielectric constant κ 3% low and 37% (76 cases); Tauc gap 13% low and 23% (31 cases, and 1 with no value). Over amorphous materials of all sorts, they were 1% high and 2% for 50 bond lengths, and 1% high and 13% for 53 coordination numbers. No formation energy or thermal conductivity was compared.", "properties": {"density": {"bar": "met", "least_change_taken_as_resolved": "12%"}, "Young's modulus": {"bar": "missed, with an error in a change of 21% (23% among films), against a bar of 11% and 64% for predicting no change", "least_change_taken_as_resolved": "26%"}, "refractive index": {"bar": "missed, with an error in a change of 4.1% among films, against a bar of 3.5% and 19% for predicting no change", "least_change_taken_as_resolved": "7%"}, "dielectric constant κ": {"bar": "missed, with an error in a change of 37% (45% among films), against a bar of 15% and 90% for predicting no change", "least_change_taken_as_resolved": "57%"}, "Tauc gap": {"bar": "missed, with an error in a change of 23%, against a bar of 9% and 39% for predicting no change", "least_change_taken_as_resolved": "26%"}, "mean bond length": {"bar": "missed, with an error in a change of 2.7% among films, against a bar of 2% and 22% for predicting no change", "least_change_taken_as_resolved": "4%"}, "mean coordination number": {"bar": "missed, with an error in a change of 13% (15% among films), against a bar of 10% and 69% for predicting no change", "least_change_taken_as_resolved": "17%"}}}, "known_limit": "In the comparison with measurements, five of nine films with much La or Zr had a calculated κ of 1.6 to 1.8 times the measured one, though two of LaLuO₃ had a third too little. So a rise in κ that comes from adding either may not be real.", "atoms_in_the_cell": {"Hf": 17, "N": 26, "O": 35, "Zr": 20}, "density_g_per_cm3": 7.506, "youngs_modulus_gpa": 127.369, "mean_coordination": 5.919, "mean_bond_length_angstrom": 2.143, "formation_energy_ev_per_atom": -2.765, "static_dielectric_constant": 27.627, "refractive_index": 2.485, "tauc_gap_ev": 3.126, "bulk_modulus_gpa": 125.924, "shear_modulus_gpa": 47.832, "electronic_dielectric_constant": 5.775, "hse06_gap_between_levels_at_gamma_ev": 3.158, "failures": [], "structure_from_the_learned_potential": {"cubic_cell_side_angstrom": 10.838, "positions_angstrom": {"Hf": [[9.176, 8.744, 4.918], [10.808, 2.464, 7.338], [2.709, 1.53, 6.542], [5.34, 10.441, 5.838], [0.315, 9.952, 2.506], [10.401, 7.667, 0.639], [8.137, 1.037, 2.69], [8.979, 6.142, 2.968], [5.067, 2.381, 3.958], [8.317, 9.777, 8.004], [3.539, 7.995, 0.906], [0.76, 9.344, 7.067], [8.15, 1.011, 5.817], [7.774, 3.98, 8.478], [6.561, 7.082, 7.479], [7.608, 5.917, 0.058], [3.936, 9.34, 8.458]], "N": [[5.504, 6.172, 4.853], [10.641, 4.501, 6.455], [6.838, 0.147, 4.333], [4.623, 6.019, 7.386], [7.811, 3.781, 10.627], [3.787, 3.391, 5.585], [10.743, 9.682, 0.597], [1.013, 0.571, 7.511], [9.428, 10.342, 6.206], [8.728, 2.627, 7.106], [3.072, 9.857, 1.412], [3.921, 0.844, 4.989], [1.052, 2.346, 5.358], [1.469, 4.511, 3.535], [5.301, 8.647, 6.971], [4.61, 4.083, 2.736], [7.709, 0.088, 9.633], [1.976, 9.222, 9.09], [5.751, 3.385, 8.301], [3.239, 6.584, 2.477], [4.996, 10.209, 10.024], [6.839, 0.258, 7.138], [10.47, 7.622, 2.692], [1.528, 7.047, 0.356], [3.734, 3.52, 0.105], [4.635, 9.098, 4.24]], "O": [[7.549, 5.194, 6.745], [1.038, 3.752, 0.83], [2.568, 5.108, 9.118], [9.689, 1.951, 1.665], [6.633, 5.845, 9.099], [9.552, 4.237, 3.347], [4.198, 0.452, 7.666], [7.232, 5.557, 2.133], [9.143, 5.611, 8.877], [9.415, 10.237, 3.387], [6.733, 2.416, 2.528], [5.515, 5.461, 0.375], [4.236, 1.232, 2.408], [8.291, 7.818, 0.447], [8.306, 7.937, 6.687], [6.692, 3.117, 5.121], [2.02, 3.079, 7.758], [10.18, 9.501, 8.666], [9.591, 5.585, 0.911], [2.186, 1.199, 10.269], [5.533, 8.006, 1.594], [7.727, 7.89, 3.635], [3.972, 7.518, 9.742], [7.177, 8.339, 8.955], [9.186, 2.025, 4.309], [2.268, 6.422, 5.4], [0.517, 7.272, 7.911], [7.134, 10.429, 1.658], [9.115, 6.127, 4.964], [5.658, 1.708, 0.001], [1.281, 0.851, 2.926], [0.051, 8.031, 5.538], [10.647, 2.798, 9.471], [1.738, 9.015, 3.69], [2.714, 8.987, 6.586]], "Zr": [[4.673, 5.024, 9.273], [1.471, 6.959, 3.625], [6.368, 9.218, 3.122], [0.743, 10.6, 9.757], [6.894, 9.467, 10.675], [2.758, 4.591, 1.856], [5.343, 6.067, 2.879], [3.196, 10.487, 3.439], [5.809, 3.44, 0.968], [3.882, 0.696, 0.462], [4.077, 7.473, 5.708], [9.846, 6.288, 7.074], [9.786, 3.506, 0.388], [6.01, 1.098, 8.869], [1.893, 4.346, 5.607], [0.299, 2.631, 3.497], [1.964, 7.018, 9.274], [8.738, 4.026, 5.302], [5.402, 4.451, 6.223], [2.004, 3.243, 9.892]]}}, "structure_relaxed_by_dft": {"cubic_cell_side_angstrom": 10.856, "positions_angstrom": {"Hf": [[9.195, 8.703, 4.908], [10.833, 2.47, 7.373], [2.734, 1.529, 6.571], [5.342, 10.437, 5.84], [0.295, 9.961, 2.531], [10.412, 7.681, 0.624], [8.164, 1.046, 2.682], [8.975, 6.151, 2.95], [5.081, 2.386, 3.967], [8.326, 9.765, 8.005], [3.539, 8.013, 0.916], [0.739, 9.369, 7.082], [8.187, 0.976, 5.813], [7.806, 3.984, 8.489], [6.588, 7.083, 7.503], [7.608, 5.932, 0.043], [3.937, 9.376, 8.479]], "N": [[5.506, 6.17, 4.889], [10.643, 4.494, 6.457], [6.845, 0.142, 4.336], [4.626, 6.016, 7.407], [7.829, 3.805, 10.649], [3.804, 3.378, 5.603], [10.777, 9.698, 0.615], [1.031, 0.589, 7.51], [9.463, 10.307, 6.206], [8.749, 2.621, 7.089], [3.138, 9.901, 1.396], [3.94, 0.849, 4.988], [1.048, 2.359, 5.373], [1.494, 4.498, 3.555], [5.294, 8.643, 7.008], [4.622, 4.108, 2.745], [7.742, 0.076, 9.652], [1.961, 9.238, 9.082], [5.783, 3.394, 8.324], [3.23, 6.611, 2.507], [5.026, 10.278, 10.003], [6.864, 0.228, 7.146], [10.47, 7.652, 2.7], [1.527, 7.072, 0.341], [3.749, 3.459, 0.116], [4.651, 9.099, 4.255]], "O": [[7.587, 5.192, 6.753], [1.04, 3.774, 0.842], [2.581, 5.117, 9.174], [9.709, 1.945, 1.665], [6.644, 5.822, 9.1], [9.572, 4.256, 3.34], [4.215, 0.453, 7.654], [7.222, 5.566, 2.124], [9.139, 5.642, 8.887], [9.41, 10.25, 3.407], [6.742, 2.408, 2.544], [5.519, 5.461, 0.354], [4.24, 1.273, 2.41], [8.31, 7.824, 0.445], [8.319, 7.937, 6.7], [6.702, 3.135, 5.119], [2.027, 3.102, 7.764], [10.188, 9.556, 8.692], [9.603, 5.615, 0.909], [2.179, 1.201, 10.281], [5.536, 8.03, 1.566], [7.723, 7.902, 3.633], [3.965, 7.573, 9.76], [7.177, 8.339, 8.985], [9.187, 2.039, 4.311], [2.257, 6.42, 5.444], [0.482, 7.301, 7.95], [7.156, 10.461, 1.651], [9.133, 6.155, 4.957], [5.709, 1.722, 10.853], [1.279, 0.834, 2.945], [0.081, 8.028, 5.524], [10.642, 2.841, 9.484], [1.763, 9.03, 3.664], [2.707, 9.014, 6.597]], "Zr": [[4.685, 5.01, 9.29], [1.429, 7.0, 3.692], [6.37, 9.245, 3.112], [0.747, 10.613, 9.791], [6.895, 9.482, 10.702], [2.757, 4.619, 1.892], [5.346, 6.093, 2.911], [3.196, 10.54, 3.425], [5.837, 3.441, 0.984], [3.898, 0.761, 0.453], [4.074, 7.47, 5.749], [9.868, 6.289, 7.073], [9.811, 3.523, 0.409], [6.048, 1.08, 8.88], [1.916, 4.339, 5.65], [0.317, 2.635, 3.515], [1.975, 7.033, 9.274], [8.742, 4.026, 5.297], [5.41, 4.448, 6.234], [1.999, 3.255, 9.928]]}}, "run_times": ["melt and quench on the learned potential PET-MAD-S 1.6 (with VASP's single points, to correct its pressure), 6 runs (98 to 101 atoms): 4,349 to 7,399 s each on 4 vCPUs (AMD EPYC, Intel Xeon).", "r²SCAN+rVV10 relaxation in VASP, 6 runs (98 to 101 atoms): 391 to 1,294 s each on 16 vCPUs (AMD EPYC, Intel Xeon).", "r²SCAN response to a field in VASP, 4 runs (98 to 101 atoms): 1,482 to 2,992 s each on 16 vCPUs (AMD EPYC, Intel Xeon).", "r²SCAN+rVV10 force constants in VASP, 4 runs (98 to 101 atoms): 663 to 1,148 s each on 16 vCPUs (AMD EPYC, Intel Xeon).", "r²SCAN+rVV10 elastic constants in VASP, 6 runs (98 to 101 atoms): 786 to 1,350 s each on 16 vCPUs (AMD EPYC, Intel Xeon).", "HSE06 levels in VASP, 4 runs (98 to 101 atoms): 282 to 394 s each on 16 vCPUs (AMD EPYC).", "r²SCAN optical spectrum in VASP, 4 runs (98 to 101 atoms): 513 to 799 s each on 16 vCPUs (AMD EPYC, Intel Xeon)."]}